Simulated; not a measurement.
{"formula": "V6SnSi", "space_group": "Pm-3", "property": "electric field gradients and quadrupole couplings", "method": {"name": "r²SCAN", "program": "dft", "known_error": "In our tests on 74 crystals, none a known magnet or with a U, 83 quadrupole couplings lay typically 10% from the measured ones, but small ones can be far off, and in four salts with nearly degenerate d orbitals Fe's Mössbauer splittings were mostly 1.6 to 3 times too large."}, "notes": ["The gradients are for atoms at rest. Vzz is the tensor's principal value of largest size. A coupling is the size of eQVzz/h, for the isotope's tabulated quadrupole moment Q (Stone, IAEA, INDC(NDS)-0833, 2021).", "Spin–orbit coupling is left out, which can move the gradients at and beside Sn. In our tests it moved some heavy elements' by next to nothing, and Bi's in Bi₂Se₃ by over half.", "The gradients are those of the magnetic state, whose order, uneven filling of the orbitals or slight distortion can give a site a gradient or an asymmetry that the structure's symmetry forbids. Where it makes a site's atoms differ, the largest is given. An NQR line leaves out the hyperfine field of that order, which would split it."], "caution": "Some of these results are doubtful; see the notes after them.", "values": {"sites": {"V": {"Vzz_1e21_V_per_m2": 1.77, "asymmetry": 0.88, "Vzz_axis": "along ⟨100⟩ (towards a neighbouring V)", "isotope": "51V", "quadrupole_coupling_size_MHz": 2.23, "highest_NQR_line_MHz": 0.438}, "Sn": {"Vzz_1e21_V_per_m2": 0.0}, "Si": {"Vzz_1e21_V_per_m2": 0.0}}}, "structure": {"cell": {"a": 4.81}, "sites": [["V", "6f", 0.2668, 0, 0.5], ["Sn", "1a", 0, 0, 0], ["Si", "1b", 0.5, 0.5, 0.5]], "relaxed_in": "r²SCAN", "starting_structure": "a calculated one from the Materials Project"}, "ground_state": {"method": "r²SCAN", "program": "dft", "energy_above_hull_meV_per_atom": 48, "magnetic_order": "ferromagnetic", "kind_of_order_is_decided_in_this_method": false}, "notes_on_the_results": {"notes": ["By Löwdin's projections, V's d orbitals hold 4.06 electrons, and dxy + dx²−y² − (dxz + dyz)/2 − dz² is −0.14, with z along the axis of Vzz. These counts move charge from anions to cations, so they compare only between sites with like neighbours, and to about 0.03 electron. A positive imbalance makes Vzz more positive, but uneven p orbitals, which aren't counted, often outweigh it.", "Where the asymmetry is near 1, Vzz's sign and axis say little.", "The remaining notes are on the crystal's structure and ground state.", "The magnetic order is undecided, since the lowest states are too close to rank with confidence. DFT often gives a metal weak moments that the real one lacks, so this one's may not be real."]}, "run_times": {"this_property": ["r²SCAN single point with electric field gradients, 2 runs (8 atoms, spin-polarised): 22 s (13×13×13 k-mesh) and 34 s (3,456 k-points) on 16 vCPUs (AMD EPYC).", "r²SCAN single point (8 atoms, 864 k-points, spin-polarised): 44 s on 4 vCPUs (AMD EPYC).", "Together these used 18 vCPU-minutes."]}}